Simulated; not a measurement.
{"formula": "NbS2Br2", "space_group": "P-1", "property": "band gap under pressure", "method": {"name": "r²SCAN+rVV10, from cells of slightly less and more volume with the shape and atoms relaxed, at 0 K", "program": "dft", "known_error": "In our tests of r²SCAN on nine mostly stiff crystals without moments, the gap's dE/d ln V was on average 1.0 eV from the measured one and its dE/dP 7 meV per GPa, though a soft crystal's error per GPa can be many times that."}, "notes": ["Its molecules, chains or layers are only weakly bound to one another, so the modulus, and any slope per GPa, is rough.", "The remaining notes are on the crystal's structure and ground state.", "The gap in r²SCAN+rVV10 is typically 20 to 30% too narrow, by our tests."], "caution": "Some of these results are doubtful; see the notes after them.", "structure": {"cell": {"a": 6.562, "b": 6.569, "c": 7.264, "alpha": 89.91, "beta": 67.38, "gamma": 60.47}, "sites": [["Nb", "2i", 0.1269, 0.1244, 0.4991], ["S", "2i", 0.1466, 0.9406, 0.1879], ["S", "2i", 0.2009, 0.7604, 0.6344], ["Br", "2i", 0.2446, 0.4179, 0.2647], ["Br", "2i", 0.348, 0.1792, 0.7353]], "relaxed_in": "r²SCAN+rVV10", "starting_structure": "a calculated one from the Materials Project"}, "values": {"gap_slope_with_pressure_meV_per_GPa": -46.3, "gap_slope_with_log_volume_eV": 1.0, "least_direct_gap_slope_with_log_volume_eV": 0.83, "hydrostatic_bulk_modulus_GPa": 21.7}, "ground_state": {"method": "r²SCAN+rVV10", "program": "dft", "energy_above_hull_meV_per_atom": 0, "band_gap_eV": 1.69, "magnetic_order": "none"}, "notes_on_the_results": {"notes": ["With 2% less and more volume (steps of 0.02 in ln V), and the shape and atoms relaxed, the pressure changes by +0.48 and −0.38 GPa, which is a bulk modulus of 21.7 GPa. Each 1% of volume changes a by 0.11%, b by 0.12% and c by 0.63%, and the angles too.", "The r²SCAN+rVV10 gap changes by −21 meV when squeezed and by +19 meV when stretched, so dE/d ln V is 1.00 eV and dE/dP is −46.3 meV per GPa.", "The least direct gap changes by −19 meV when squeezed and by +14 meV when stretched, so its dE/d ln V is 0.83 eV and its dE/dP is −38.1 meV per GPa.", "A slope of under 1 eV in the volume is within the method's error, so even its sign is unsure."]}, "run_times": {"this_property": ["r²SCAN+rVV10 relaxation in a fixed cell, 9 runs (10 atoms, 180 k-points): from 10 s (1 step) to 26 s (5 steps) on 16 vCPUs (AMD EPYC), summing to 2.9 min.", "r²SCAN+rVV10 single point with band energies, 3 runs (10 atoms, 48 k-points): from 6 s (bands at 100 k-points) to 12 s (bands at 99 k-points) on 16 vCPUs (AMD EPYC), summing to 25 s.", "Together these used 52 vCPU-minutes."]}}